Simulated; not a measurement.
{"formula": "Ag2Zn2Ga5", "space_group": "P-1", "property": "plasma frequency and Fermi velocity", "method": {"name": "r²SCAN", "program": "The DFT code and BoltzTraP2 26.3.1", "known_error": "In our tests on 28 metals, its plasma frequencies missed the measured ones by 13% in the median and were mostly too high, most of all in the magnets Fe and FeSn, at 1.7 and 2.6 times the measured."}, "notes": ["BoltzTraP2 interpolated the bands from 15006 irreducible k-points. The sums over the Fermi surface are at 300 K, without spin–orbit coupling. The plasma frequency is Drude's, unscreened. All electrons are taken to have one mean free path λ, which isn't calculated. Correlations that make electrons heavier are left out."], "caution": "The crystal's structure or ground state is in some doubt; see the notes after the results.", "structure": {"cell": {"a": 4.531, "b": 6.077, "c": 5.971, "alpha": 87.48, "beta": 71.83, "gamma": 92.04}, "sites": [["Ag", "2i", 0.3325, 0.6639, 0.6682], ["Zn", "2i", 0.4236, 0.9486, 0.27], ["Ga", "1a", 0, 0, 0], ["Ga", "2i", 0.0815, 0.2776, 0.595], ["Ga", "2i", 0.2543, 0.3731, 0.0809]], "relaxed_in": "r²SCAN", "starting_structure": "a calculated one from the Alexandria database"}, "values": {"plasma_frequency_eV": 6.62, "rms_fermi_velocity_1e5_m_per_s": 10.6, "resistivity_times_mean_free_path_1e-16_ohm_m2": 12.7, "lowest_plasma_frequency_eV": 5.04, "highest_plasma_frequency_eV": 7.86, "resistivity_times_mean_free_path_along_best_axis_1e-16_ohm_m2": 9.62, "resistivity_times_mean_free_path_along_worst_axis_1e-16_ohm_m2": 19.0}, "ground_state": {"method": "r²SCAN", "program": "dft", "energy_above_hull_meV_per_atom": 89, "magnetic_order": "none"}, "notes_on_the_results": {"notes": ["The plasma frequency is 7.86 eV at 9° from [1−11], 6.65 at 7° from [1−1−1] and 5.04 at 27° from [110], with a root mean square of 6.62. On their own k-mesh, these sums have 0.26 states per eV and atom at the Fermi level.", "The resistivity times λ is 9.62 × 10⁻¹⁶ Ω m² at 13° from [1−11], 12.5 at 5° from [1−1−1] and 19.0 at 28° from [110], with a harmonic mean of 12.7.", "The remaining notes are on the crystal's structure and ground state.", "The crystal's relaxation moved far from the starting structure."]}, "run_times": {"this_property": ["r²SCAN single point with band energies, 23 runs (9 atoms, 320 k-points): from 15 s (bands at 320 k-points) to 40 s (bands at 1,364 k-points) on 16 vCPUs (AMD EPYC), summing to 10 min.", "BoltzTraP2, band interpolation and Boltzmann transport, 3 runs (9 atoms, 6 bands): from 11 s (706 irreducible k-points) to 23 s (1,816 irreducible k-points) on 4 vCPUs (AMD EPYC), summing to 46 s.", "BoltzTraP2, band interpolation and Boltzmann transport, 2 runs (9 atoms, 6 bands): 58 s (5,282 irreducible k-points) and 7.7 min (15,006 irreducible k-points) on 32 vCPUs.", "Together these used 7.4 vCPU-hours."]}}